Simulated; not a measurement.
{"formula": "I", "space_group": "Cmce", "property": "sound speeds, the Debye temperature, and rough estimates of the thermal conductivity", "method": {"name": "Christoffel's equation for sound, starting from the crystal as relaxed in LAK", "program": "VASP 6.6.1", "run_in": "LAK", "by_quantity": ["Debye temperature, longitudinal speed of sound, transverse speed of sound: LAK, from the elastic constants"], "in_general": "The elastic constants, from strained cells in the ground state's own method, give the speeds and the Debye temperature. Cahill's model gives the conductivity of a glass, and Slack's formula a rough one for the crystal, with no scattering calculated and the anharmonicity guessed from Poisson's ratio. In our test on 51 measured crystals, with r²SCAN's elastic constants, Slack's was typically off by a factor of 2.6, either way. The ground state's own program gives the stresses. Our own scripts fit the elastic constants to them, and apply the published formulas."}, "caution": "Some of these results are doubtful; see the notes after them.", "values": {"longitudinal_sound_speed_of_a_polycrystal_in_km/s": 2.03, "shear_sound_speed_of_a_polycrystal_in_km/s": 1.11, "Debye_mean_of_the_sound_speeds_in_km/s": 1.14, "highest_sound_speed_in_any_direction_in_km/s": 2.87, "lowest_sound_speed_in_any_direction_in_km/s": 0.71, "acoustic_impedance_of_a_polycrystal_in_MRayl": 9.3, "Debye_temperature_from_the_elastic_constants_in_K": 94, "least_lattice_thermal_conductivity_at_300_K_by_Cahill's_model_in_W/(m_K)": 0.18, "lattice_thermal_conductivity_at_300_K_by_Slack's_formula_in_W/(m_K)": 0.6}, "structure": {"cell": {"a": 7.601, "b": 4.887, "c": 9.941}, "sites": [["I", "8f", 0, 0.151, 0.1169]], "relaxed_in": "LAK", "starting_structure": "a measured one from the Crystallography Open Database"}, "notes_on_the_results": {"notes": ["Sound, from the elastic constants by VASP's LAK: in a polycrystal 2.03 km/s lengthwise and 1.11 in shear, from a bulk modulus of 11.3 GPa, a shear modulus of 5.6 GPa and a density of 4.57 g/cm³. Its acoustic impedance is 9.3 MRayl.", "The three waves' speeds in km/s are 1.79, 0.98 and 0.75 along a; 1.97, 1.94 and 0.98 along b; 2.46, 1.97 and 0.75 along c. Over all directions they range from 0.71 to 2.87.", "Debye temperature: 94 K, from a mean speed of 1.14 km/s, which is over the single crystal's directions and weights the slowest waves most.", "Cahill's model gives 0.18 W/(m K) at 300 K for the conductivity that its lattice would have as a glass, which is roughly the least that it could have.", "Slack's formula gives 0.55 W/(m K) at 300 K, for 4 atoms in the primitive cell and a Grüneisen parameter of 1.69, which is only guessed from Poisson's ratio, 0.29. No scattering of phonons was calculated.", "Its strongest bonds join up in one direction at most, so the forces between its chains, molecules, ions or lone atoms set most of its speeds. Vibrations, which are left out, would soften those forces. Cahill's model counts every atom, and so can be too high for a crystal of stiff molecules. LAK has no long-range dispersion forces, so any speed that rests on contacts between neutral layers, chains or molecules is unsure."], "on_the_method": {"caveats": ["Its strongest bonds join up in one direction at most, so the forces between its chains, molecules, ions or lone atoms set most of its speeds. Vibrations, which are left out, would soften those forces. Cahill's model counts every atom, and so can be too high for a crystal of stiff molecules. LAK has no long-range dispersion forces, so any speed that rests on contacts between neutral layers, chains or molecules is unsure."]}}, "run_times": {"this_calculation": ["The learned potential PET-OMat, finite-difference Hessian to precondition DFT's relaxation, 7 runs (4 atoms): 8 to 11 s each on 4 vCPUs (AMD EPYC), summing to 67 s.", "VASP, LAK relaxation in a fixed cell for the elastic constants, 6 runs (4 atoms, 96 k-points, 3 steps): 59 s to 2.5 min each on 16 vCPUs, summing to 8.8 min.", "VASP, LAK relaxation in a fixed cell for the elastic constants (4 atoms, 96 k-points, 2 steps): 74 s on 4 vCPUs (AMD EPYC).", "Together these used 2.5 vCPU-hours."]}}